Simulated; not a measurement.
{"formula": "ScCrS3", "space_group": "R-3", "property": "refractive index and optical absorption", "method": {"name": "r²SCAN by independent particles, moved to HSE06's gap, without excitons, local fields, phonons or spin–orbit coupling", "program": "dft", "known_error": "We have no test on magnets, and in our tests on 54 other crystals with direct gaps over 1.2 eV, it missed the refractive index measured below the gap by 3% on average."}, "notes": ["In a magnet one shift for all transitions is crude, and those within an ion's own shell, which colour many such crystals, are missing.", "HSE06 can open a false gap in a magnetic chalcogenide, pnictide or intermetallic compound of V, Cr, Fe, Co or Ni that is really a metal, or make a real gap far too wide: in one of our tests three times the measured one.", "The onsets share the error of HSE06's gap. In our tests on 44 magnetic insulators of 3d metals, HSE06 missed the measured gap, mostly an edge of absorption, by 0.7 eV on average, and was usually too wide.", "Coordinates of k are in the reciprocal axes of the conventional cell.", "The remaining notes are on the crystal's structure and ground state.", "r²SCAN can choose the wrong magnetic order, or give one to a crystal that really has none."], "caution": "The crystal's structure or ground state is in some doubt; see the notes after the results.", "structure": {"cell": {"a": 6.248, "c": 16.925}, "sites": [["Sc", "6c", 0, 0, 0.1516], ["Cr", "6c", 0, 0, 0.3406], ["S", "18f", 0.0159, 0.3644, 0.921]], "relaxed_in": "r²SCAN", "starting_structure": "a calculated one from the Alexandria database"}, "values": {"refractive_index_at_long_wavelengths": 2.92, "electronic_permittivity": 8.52, "refractive_index_at_589_nm": 3.8, "refractive_index_at_589_nm_by_polarisation": {"across c": 3.79, "along c": 3.8}, "birefringence_at_long_wavelengths": 0.023, "birefringence_at_589_nm": 0.007, "abbe_number": null, "onset_of_direct_absorption_at_1_per_μm_eV": 2.04, "onset_above_band_gap_eV": 0.31, "onset_of_direct_absorption_at_10_per_μm_eV": 2.16, "direct_absorption_at_589_nm_per_μm": 5.0, "efficiency_of_an_ideal_solar_cell_0.5_μm_thick_by_direct_absorption_percent": 17.8}, "ground_state": {"method": "r²SCAN", "program": "dft", "energy_above_hull_meV_per_atom": 61, "magnetic_order": "ferromagnetic", "kind_of_order_is_decided_in_this_method": false}, "notes_on_the_results": {"notes": ["Every transition is moved up by 0.73 eV, which makes the least direct gap 2.04 eV, as in HSE06. The band gap in HSE06 is 1.74 eV, and without phonons nothing is absorbed between the two.", "The transition across r²SCAN's least direct gap, at a point near k = (0.04, 0.21, 0.73), is weak: its Kane energy 2|p|²/m is 0.46 eV, as a mean over polarisations (0.64 across c and 0.09 along c). The first transition at that point whose mean Kane energy is 1 eV or more lies 1.38 eV higher.", "The polarisations' onsets lie close together: their spread, from where one reaches 1 per μm to where all do, is 0.04 eV.", "Up to 9 eV, the mean ε₂, smoothed, has peaks of 4.9 at 2.3 eV and 9.6 at 4.2 eV.", "Light of 589 nm lies above the direct gap, so the index there is the real part of a complex one, which we haven't tested and which can change fast with the wavelength. The mean index doesn't rise from 656 nm to 486, where it is 3.38 and 3.33, so it has no Abbe number.", "Sunlight (AM1.5G) offers 21.4 mA/cm² above the band gap of 1.74 eV, of which a film 500 nm thick on a mirror, with no reflection at its front, absorbs 13.5 by direct transitions. With only the radiative loss of a perfect absorber with that gap, a film's efficiency would be 17.8%. With so indirect a gap a real film also absorbs with a phonon's help, as silicon does, and could be far more efficient.", "The remaining notes are on the crystal's structure and ground state.", "The magnetic order is undecided, since the lowest states are too close to rank with confidence.", "The gap depends on the order: in r²SCAN and on the same k-points, another state, with opposed spins and no net moment, has a gap that is 0.22 eV wider.", "Without a U, the gap in r²SCAN of a compound with moments on an open d shell can be several times too narrow."]}, "run_times": {"this_property": ["HSE06 single point with band energies (10 atoms, 50 k-points, bands at 4 k-points, spin-polarised): 33 s on 16 vCPUs (AMD EPYC).", "r²SCAN single point with independent-particle optics, 2 runs (10 atoms, 6×6×6 k-mesh, spin-polarised): 23 s (1 k-point for the optics, 35 empty bands) and 2.6 min (58 empty bands) on 16 vCPUs (AMD EPYC).", "Together these used 57 vCPU-minutes."]}}